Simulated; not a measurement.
{"formula": "K4BeBi2", "space_group": "R-3m", "property": "relaxed structure and formation energy", "method": {"name": "r²SCAN+rVV10", "program": "our DFT code"}, "notes": ["A learned potential took the relaxation's first steps, and DFT finished it. No distortion of lower symmetry was looked for, except any that an order of spins or orbitals brings, so the crystal may be unstable against one.", "The values with spin–orbit coupling rest on a further run, with no atom moved. All the others leave it out. In our tests on six compounds, our DFT code and VASP differed by 0.01 eV per atom on average in the coupling's effect on the formation energy.", "The hull is built from a list of measured and predicted phases of these elements, in the same method. Most of those were relaxed by a learned potential and then loosely by DFT, which in a few left the potential's cell as it was.", "Without spin–orbit coupling, which lowers free atoms of Tl, Pb, Bi and Po, the cohesive energy is too high.", "A label such as K1 counts that element's sites, in the structure's order.", "The formation energy is relative to bcc K, hcp Be and rhombohedral Bi.", "Its two gaps alone don't show whether spin–orbit coupling has inverted the bands.", "Without spin–orbit coupling, the gap in r²SCAN+rVV10 of a compound of Pb, Bi or Po can be far wider than the real one, as it is in PbTe and Bi₂Te₃.", "With spin–orbit coupling a gap in r²SCAN+rVV10 is usually too narrow, unless the bands are inverted, so it needn't be nearer the real one than the gap without."], "values": {"formation_energy_eV_per_atom": -0.384, "energy_above_hull_meV_per_atom": 42, "cohesive_energy_eV_per_atom": 2.19, "band_gap_eV": 0.95, "gap_is_direct": true, "least_direct_gap_eV": 0.95, "density_g_per_cm3": 3.34, "volume_Å3_per_atom": 41.47, "magnetic_order": "none", "formation_energy_with_spin_orbit_eV_per_atom": -0.37, "band_gap_with_spin_orbit_eV": 0.5, "least_direct_gap_with_spin_orbit_eV": 0.5, "dimensions_of_bonding": 3, "is_polar": false, "nearest_neighbours_Å": {"Be–Bi": 2.33, "K–Bi": 3.54, "K–Be": 3.62}, "neighbours": {"K1": "4 Bi (1 at 3.54 and 3 at 3.64 Å) and 7 K (3 at 4.18, 3 at 4.22 and 1 at 4.60 Å)", "K2": "3 Be at 3.62 Å, 3 Bi at 3.67 Å and 7 K (3 at 4.08, 3 at 4.22 and 1 at 4.60 Å)", "Be": "2 Bi at 2.33 Å (180° apart) and 6 K at 3.62 Å", "Bi": "1 Be at 2.33 Å and 7 K (1 at 3.54, 3 at 3.64 and 3 at 3.67 Å)"}, "lowest_mixture_of_other_formulas": [{"formula": "K3Bi", "space_group": "P6_3/mmc", "share_of_atoms": 0.571, "formation_energy_eV_per_atom": -0.507, "structure_is_from": "the Materials Project"}, {"formula": "KBi", "space_group": "P2_1/c", "share_of_atoms": 0.286, "formation_energy_eV_per_atom": -0.477, "structure_is_from": "the Materials Project"}, {"formula": "Be", "share_of_atoms": 0.143}], "energy_above_that_mixture_meV_per_atom": 42}, "structure": {"cell": {"a": 5.975, "c": 28.169}, "sites": [["K", "6c", 0, 0, 0.2087], ["K", "6c", 0, 0, 0.3718], ["Be", "3a", 0, 0, 0], ["Bi", "6c", 0, 0, 0.0829]], "relaxed_in": "r²SCAN+rVV10", "before_relaxation": {"source": "a guess, made by putting other elements into another crystal's structure, and relaxing or resizing it with learned potentials", "space_group": "R-3m", "cell": {"a": 6.029, "c": 28.201}, "sites": [["K", "6c", 0, 0, 0.2096], ["K", "6c", 0, 0, 0.3727], ["Be", "3a", 0, 0, 0], ["Bi", "6c", 0, 0, 0.083]]}}, "notes_on_the_results": {"notes": ["Another structure of this formula, one built by analogy with a form of K₄ZnBi₂, in space group C222_1, lies 5 meV per atom below the crystal. That structure has a formation energy of −0.389 eV per atom and 39.0 Å³ per atom, and is listed with 14 atoms in its primitive cell. On its own mesh of k-points, that structure's gap is 0.9 eV in r²SCAN+rVV10 (a full calculation, which looks between those k-points, may find it up to 1 eV narrower, or closed).", "The relaxed crystal is itself among the listed phases, one built by analogy with a form of K₄BeAs₂.", "No moments survive from a start with parallel spins.", "The band gap is direct, at Γ."], "on_the_method": {"known_error": "On compounds with a large volume per atom in our tests, it missed measured formation enthalpies by 0.06 eV per atom and volumes by 1.7% on average. Its competing phases and elements may have used any of our builds. Put on one zero, their energies agreed within 0.13 meV per atom in nine of ten, but about one magnetic run in fifty ended in another state."}}, "run_times": {"relaxation_and_ground_state": ["The learned potential PET-MAD, first guess at the structure, which DFT may not use (7 atoms): 14 s on 4 vCPUs (AMD EPYC).", "Our DFT code, r²SCAN+rVV10 single point, 2 runs (7 atoms): 8 s (49 k-points) and 16 s (32 k-points, spin-polarised) on 4 vCPUs (Intel Xeon).", "Our DFT code, r²SCAN+rVV10 relaxation (7 atoms, 64 k-points, 6 steps): 15 s on 4 vCPUs (Intel Xeon).", "Our DFT code, r²SCAN+rVV10 relaxation (7 atoms, 196 k-points, 3 steps): 7 s on 16 vCPUs (Intel Xeon).", "Our DFT code, r²SCAN+rVV10 single point with band energies (7 atoms, 108 k-points, bands at 68 k-points): 7 s on 16 vCPUs (Intel Xeon).", "Our DFT code, r²SCAN+rVV10 single point with band energies (7 atoms, 108 k-points, bands at 3 k-points): 10 s on 4 vCPUs (Intel Xeon).", "Our DFT code, r²SCAN+rVV10+SOC single point with band energies, 2 runs (7 atoms, 49 k-points): 9 s (bands at 8 k-points) and 13 s (with a search for the band edges over many further k-points) on 16 vCPUs (Intel Xeon).", "Together these used 14 vCPU-minutes."]}}